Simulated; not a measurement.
{"step": "CF2C(O)CC(CF)O* → CF2C(O)CCO* + CF*", "face": "Cu(111)", "about": "Part of a network of reactions for the thermal atomic layer deposition of Cu on itself. The slab was cut from the crystal at rev-vdW-DF2's lattice (a = 3.608 Å), and is 6.2 Å thick, with its lowest 50% of atoms held. In rev-vdW-DF2's tests of this slab with Cl, CO and an adatom, a finer k-mesh than the energies' moved an energy of adsorption by up to 0.02 eV (1.4%), a wider cell (where the site was the same) by 0.03 eV (2.2%), and more held layers by 0.04 eV (3.0%), where the percentages are of those energies' mean size.", "method": "Plane-wave PAW DFT in our DFT code. rev-vdW-DF2 made the structures and vibrations, from starts that learned potentials proposed, and r²SCAN+rVV10, optB88-vdW and RPBE are single points on those structures. optB88-vdW is close kin to rev-vdW-DF2, so their agreement shows little, and RPBE has no dispersion, so it binds large fragments too weakly. A star marks what is adsorbed. Each fragment is alone in its cell on a clean face, where a film that grows is crowded and rough. Energies are electronic, with no zero-point energy unless they say so. The slab is Cu100, with its lowest 50 atoms held, in a cell of 1.41 nm² by 22.5 Å, with a dipole correction. Its k-mesh is 2×2 shifted for structures and 3×3 shifted for energies, which are extrapolated from a Gaussian smearing of 0.2 eV. Each energy had a search for lower electronic states. rev-vdW-DF2's also tested for a magnet, and the other methods have spin only where it found one. Wavenumbers are with the slab held still, so by the reduced mass the stretch of a bond to one of its atoms is too low, by up to about half where that atom is much the lighter. Reactants and products are each at their lowest found, and apart, from runs that aren't among those timed here. Atoms count as bonded within 1.22 times the sum of their covalent radii plus 0.1 Å, and hollows of different stacking aren't told apart.", "search": "The learned potential PET-MAD began 18 scans and 40 guesses with the bonds half made, and refined the lowest, which it also tried at 24 other places. Another learned potential climbed from 32 copies of the lowest tops. DFT tried 4 of the lowest paths, and a lower one may exist. Moves between sites and conformers are taken to be faster than the step. One calculator jumped between all these structures, which is the likely cause of any warning on its trajectory's energy.", "known_errors": ["Against 15 barriers of small molecules on Ru, Rh, Ir and NiAl, derived from measurements (three are those of functionals that match molecular beams, one of them RPBE), the mean absolute error was 0.41 eV (46% of the mean size) in rev-vdW-DF2, 0.50 (55%) in r²SCAN+rVV10, 0.35 (39%) in optB88-vdW and 0.16 (18%) in RPBE. On average rev-vdW-DF2 put the 7 from the gas 0.56 eV (77%) too low, the 5 splittings on the surface 0.29 eV (31%) too low and the 3 recombinations 0.28 eV (22%) too high. In rev-vdW-DF2, 29 differences between them of over 0.2 eV (0.87 on average) were 58% off, and 86% had the right sign. So rev-vdW-DF2 missed our pass mark (0.2 eV and 25%, with differences under 50% off and 85% right in sign). RPBE met it. Trends between faces are barely tested. No measured case had a halogen, a precursor or a large ligand, or was on Mo or a silicide.", "A random 162 steps were searched again on PET-MAD alone, about three times as hard and from another seed. In rev-vdW-DF2 its top was over 0.1 eV lower (about 14% of a typical barrier) in 24, and that much higher in 11. Only 10 of the lower ones were converged saddles that lead to the products, and those were at most 0.5 eV lower.", "As a test of the program alone, VASP made r²SCAN+rVV10 single points on the same structures for 1099 steps of smaller fragments without spin. Its barriers differed from our DFT code's by a mean 0.004 eV (0.6% of their mean size), and by at most 0.03."], "outcome": "The top is a saddle that was converged on DFT's forces, with a negative curvature along its mode. DFT relaxations from its two sides gave the structures before and after it. Those could stop at 0.05 eV/Å, so either may be a shelf and no true minimum.", "top_above_the_reactants_eV": {"rev-vdW-DF2": 0.93, "r²SCAN+rVV10": 0.83, "optB88-vdW": 0.95, "RPBE": 1.17, "range": "0.34 eV, 35% of their mean size (0.12 eV without RPBE)"}, "reaction_energy_eV": {"rev-vdW-DF2": 0.09, "r²SCAN+rVV10": 0.1, "optB88-vdW": 0.05, "RPBE": -0.14, "range": "0.24 eV, of values near zero (0.05 eV without RPBE)", "signs": "differ, but only by RPBE's"}, "rates": {"about": "By transition-state theory, at kT/h over the highest in free energy of the top and the two sides, with no tunnelling, diffusion or count of equivalent paths. Where two fragments meet, a constant is per site, and is to be multiplied by both coverages. The adsorbate's atoms vibrate harmonically on a rigid slab, with imaginary modes and those under 50 cm⁻¹ raised to that, which understates the entropy of what is loosely bound.", "°C": [200, 300, 400], "forward": {"rev-vdW-DF2_zero_point_change_to_the_top_eV": -0.09, "rev-vdW-DF2_prefactor_over_the_top_at_300_°C_per_s": "3.2e+12", "log10_rate_constant_per_s": {"rev-vdW-DF2": [3.5, 5.2, 6.3], "r²SCAN+rVV10": [4.5, 6.0, 7.0], "optB88-vdW": [3.2, 4.9, 6.1], "RPBE": [0.9, 3.0, 4.4], "range": [3.6, 3.0, 2.6], "range_without_RPBE": [1.3, 1.1, 0.9]}}, "backward": {"rev-vdW-DF2_zero_point_change_to_the_top_eV": -0.03, "rev-vdW-DF2_prefactor_over_the_top_at_300_°C_per_s": "1.9e+11", "log10_rate_constant_per_s": {"rev-vdW-DF2": [2.7, 4.2, 5.2], "r²SCAN+rVV10": [3.7, 5.0, 6.0], "optB88-vdW": [2.0, 3.6, 4.7], "RPBE": [-2.5, -0.1, 1.6], "range": [6.2, 5.1, 4.4], "range_without_RPBE": [1.7, 1.4, 1.3]}}}, "in_rev-vdW-DF2": {"apart": {"CF2C(O)CC(CF)O*": "C to 2 Cu (×2); O to 2 Cu", "CF*": "C to 3 Cu", "CF2C(O)CCO*": "C to 2 Cu; C to 1 Cu"}, "along_the_path": {"before": {"eV_against_the_top_on_the_structures_mesh": -0.73, "parting_C2–C3_Å": 1.5, "bonded": "C to 2 Cu (×2); C to 1 Cu (×2); O to 2 Cu"}, "top": {"eV_against_the_top_on_the_structures_mesh": 0.0, "parting_C2–C3_Å": 2.13, "bonded": "C to 1 Cu (×3); C to 3 Cu; C to 2 Cu; O to 2 Cu"}, "after": {"eV_against_the_top_on_the_structures_mesh": -0.73, "parting_C2–C3_Å": 3.81, "bonded": "C to 3 Cu; C to 2 Cu; C to 1 Cu (×2); O to 2 Cu"}}, "at_the_top": {"bonds_to_the_slab_Å": {"C2–Cu(s)": [2.36], "C3–Cu(s)": [1.93, 1.97, 2.07], "C5–Cu(s)": [2.04, 2.06], "C6–Cu(s)": [2.17], "O7–Cu(s)": [2.08, 2.09], "C8–Cu(s)": [2.17]}, "own_bonds_Å": {"O1–C2": 1.19, "C3–F4": 1.34, "C2–C5": 1.41, "C5–C6": 1.44, "C6–O7": 1.31, "C6–C8": 1.5, "C8–F9": 1.36, "C8–F10": 1.37}, "bader_charge_e": -1.58, "bader_charges_e": {"O1": -1.03, "C2": 0.92, "C3": 0.14, "F4": -0.62, "C5": -0.28, "C6": 0.65, "O7": -1.08, "C8": 0.99, "F9": -0.62, "F10": -0.64}, "work_function_eV": {"clean": 5.04, "with_it": 5.61}, "d_band_centre_of_the_bonded_atoms_when_clean_eV": -2.45, "largest_move_of_a_slab_atom_Å": 0.24, "wavenumbers_cm-1": "312i 65 77 115 124 137 153 171 225 231 251 288 303 323 364 410 481 496 528 556 626 634 725 977 1043 1075 1105 1186 1255 1816", "structure_Å": "O1 0.00 0.00 3.40; C2 -0.43 -0.09 2.29; C3 0.13 1.74 1.36; F4 0.52 2.29 2.52; C5 -1.36 -0.88 1.58; C6 -1.53 -2.28 1.85; O7 -2.68 -2.88 1.59; C8 -0.39 -3.24 2.10; F9 -0.75 -4.30 2.88; F10 0.71 -2.66 2.67; Cu(s) 0.44 0.24 0.12; Cu(s) -1.09 2.51 0.08; Cu(s) 1.51 2.47 0.01; Cu(s) -2.37 0.22 0.19; Cu(s) -0.89 -1.85 -0.17; Cu(s) -2.39 -4.23 0.01; Cu(s) -3.70 -1.96 0.02; Cu(s) 0.20 -4.09 0.20"}}, "notes": ["Whatever has over nine atoms other than H is in a wider cell than the rest. Each energy is taken against its own cell's clean slab."], "run_times": ["a search for a fragment's poses with the learned potential PET-MAD (110 atoms): 1,097 s on 16 vCPUs (Intel Xeon).", "a search for a step's saddles with the learned potential PET-MAD (110 atoms): 1,103 s on 16 vCPUs (Intel Xeon).", "rev-vdW-DF2 search for a saddle and its ends in our DFT code, with the learned potential PET-MAD choosing the steps, 2 runs (110 atoms): 1,881 to 3,779 s each on 16 vCPUs (Intel Xeon).", "rev-vdW-DF2 relaxation of a slab in our DFT code (100 atoms): 52 s on 16 vCPUs (AMD EPYC).", "rev-vdW-DF2 single point on a slab in our DFT code, with a search for lower electronic states, 3 runs (100 to 110 atoms): 53 to 1,174 s each on 16 vCPUs (AMD EPYC, Intel Xeon).", "r²SCAN+rVV10 single point on a slab in our DFT code, with a search for lower electronic states, 2 runs (100 to 110 atoms): 388 to 1,460 s each on 16 vCPUs (Intel Xeon).", "optB88-vdW single point on a slab in our DFT code, with a search for lower electronic states, 2 runs (100 to 110 atoms): 109 to 138 s each on 16 vCPUs (AMD EPYC, Intel Xeon).", "RPBE single point on a slab in our DFT code, with a search for lower electronic states, 2 runs (100 to 110 atoms): 48 to 296 s each on 16 vCPUs (AMD EPYC, Intel Xeon).", "searches for saddles and their ends with a learned potential, and not DFT (110 atoms): 11 s on one shared H100.", "rev-vdW-DF2 force constants of an adsorbate by finite differences in our DFT code, 2 runs (110 atoms): 1,588 to 1,991 s each on 16 vCPUs (Intel Xeon)."]}